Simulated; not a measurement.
{"title": "Diffusion of Pt through TiB₂, by Ti vacancies", "series": ["Guests in TiB₂, on the Ti site", "Pt in conducting borides, oxides and phosphides, on a metal's site"], "method": "Plane-wave PAW DFT in our DFT code, in a neutral periodic cell of the ideal crystal, of fixed size, at 0 K, with no zero-point energy or spin–orbit coupling. The learned potential PET-OMat-S 1.0 proposed starting structures, and gives none of the values. r²SCAN relaxed them with quicker settings: a 2×2×2 k-mesh, a smearing of 0.2 eV, coarser grids, larger cores for a host's late metals, and plane waves that fade out around 390 eV. r²SCAN's energies are single points at those structures, on a 6×6×5 mesh (interpolated from a coarser one) with that cutoff at 570 eV and a search for lower electronic and magnetic states, and are extrapolated from a smearing of 0.1 eV to none. PBEsol, RPBE and optB86b-vdW gave single points on the coarse mesh, with spin only where r²SCAN has moments and with those structures stretched to each one's own lattice, and take r²SCAN's correction for the mesh.", "search": "The potential found 14 forms and tried 100 paths between them. r²SCAN then made 26 relaxations, screened the saddles that could matter by single points, and made 14 climbing-image elastic bands, from bent starts. No saddle's vibrations were calculated. The search allows one vacancy, within 5.5 Å of the guest, and at most one host atom on a wrong site, so it leaves out clusters of vacancies. This is diffusion through the perfect lattice, while in a real film grain boundaries are often much faster.", "definitions": "The migration barrier is the highest saddle of the lowest path found on which the guest can travel without end, over the defect's lowest form. The pair has to travel as a whole, so the vacancy must also get round the guest, or leave it and come back. A binding energy is positive where the two attract. The activation energies are the highest saddle over the lone guest on its site, with and without the cost of making the vacancy, and hold at low temperature while few guests are paired. But where a vacancy costs less than the binding energy, most guests on these sites are paired in equilibrium, so the one with equilibrium vacancies counts from the pair, and equals the migration barrier. Clusters aren't allowed for. A guest that prefers another sort of site has to pay that difference too. A removed host atom goes to a reservoir at either of two limits. Each is where the host meets that pure element (hexagonal close-packed Ti; α-rhombohedral B) or, if that comes first, where the other element's vacancies cost nothing. Each method has its own limits, which are named as in r²SCAN. These are outer bounds, which ignore antisites, the host's other compounds and any that the guest would form. A relaxation volume is by how much the defect would swell the crystal at a fixed shape (which the bulk modulus also assumes), and directions are on the conventional cell's three axes.", "known_errors": "Against measurements, the main method's activation energies with equilibrium vacancies, taken at a pure element's chemical potential or midway between the two and not at these records' narrower limits, were 51% off on average (2.25 eV, and at worst 101% too high, for Mo in MoSi₂) for 10 cases in TiC, ZrC, NbC, NiAl, MoSi₂, TiSi₂, CoSi₂ and TiN, and 9 were too high. That misses our mark for the values. The other functionals erred alike. The cell's size and the search's limits explain a part. The rest, which wasn't tested, is probably that real samples are off stoichiometry, and diffuse by clusters of defects or along boundaries. So diffusion in a real film may be many decades faster. The barrier wasn't checked apart from the other terms. In tests, a final mesh 1.6 times as dense moved 9 barriers by 0.01 eV on average (0.4% of their size, and 0.03 eV at most), and 21 vacancies' formation energies by 0.03 eV on average (1.4% of their size, and 0.13 eV at most). Cells of twice the size moved 14 barriers by 0.09 eV on average (3.0% of their size, and 0.39 eV at most), and 12 vacancies' formation energies by 0.07 eV on average (2.3% of their size, and 0.29 eV at most). VASP in our DFT code's place moved 7 barriers by 0.01 eV on average (0.3% of their size, and 0.02 eV at most), and 4 vacancies' formation energies by 0.01 eV on average (0.3% of their size, and 0.02 eV at most). The search can miss a lower path or form. Of 53 routes that a test searched again, twice as hard and with other potentials, 4 ended with a saddle or a resting form over 0.1 eV lower, and 2 with one that much higher, by up to 23% of the barrier. Binding energies are less sure in proportion. The denser mesh moved 7 of them by 0.03 eV on average (9% of their size, and 0.06 eV at most), and the larger cells moved 10 by 0.04 eV (10%, and 0.14 eV at most).", "host": {"name": "TiB₂", "structure": "AlB₂ type", "space_group": "P6/mmm (191)", "r²SCAN lattice constants, Å": [3.025, 3.025, 3.222], "r²SCAN bulk modulus, GPa": 263, "supercell": "192 sites, at least 12.1 Å from their images", "formation energy, eV per atom": {"r²SCAN": -1.12, "PBEsol": -1.13, "RPBE": -1.04, "optB86b-vdW": -1.1}, "r²SCAN mean Bader charges, e": {"Ti": 1.54, "B": -0.77}, "r²SCAN chemical potentials, in eV from the pure elements'": {"Ti-rich": {"Ti": 0.0, "B": -1.68}, "B-rich": {"Ti": -3.36, "B": 0.0}}}, "values": {"migration barrier, eV": {"r²SCAN": 5.26, "PBEsol": 5.47, "RPBE": 5.06, "optB86b-vdW": 5.26}, "vacancy's formation energy, eV": {"against pure Ti": {"r²SCAN": 5.19, "PBEsol": 5.6, "RPBE": 4.92, "optB86b-vdW": 5.27}, "Ti-rich": {"r²SCAN": 5.19, "PBEsol": 5.6, "RPBE": 4.92, "optB86b-vdW": 5.27}, "B-rich": {"r²SCAN": 1.82, "PBEsol": 2.21, "RPBE": 1.81, "optB86b-vdW": 1.98}}, "activation energy with equilibrium vacancies, eV": {"Ti-rich": {"r²SCAN": 9.78, "PBEsol": 10.36, "RPBE": 9.31, "optB86b-vdW": 9.86}, "B-rich": {"r²SCAN": 6.41, "PBEsol": 6.97, "RPBE": 6.21, "optB86b-vdW": 6.57}}, "binding energy of the lowest pair, eV": {"r²SCAN": 0.67, "PBEsol": 0.71, "RPBE": 0.66, "optB86b-vdW": 0.68}, "activation energy at a fixed concentration of vacancies, eV": {"r²SCAN": 4.59, "PBEsol": 4.76, "RPBE": 4.39, "optB86b-vdW": 4.59}, "r²SCAN binding energy of a pair 5.24 Å apart, partly with the quicker settings, eV": -0.06, "the path's highest hop that moves the guest": {"in which": "the guest moves 2.6 Å", "its top over the lowest pair, eV": {"r²SCAN": 2.15, "PBEsol": 2.51, "RPBE": 2.12, "optB86b-vdW": 2.28}}, "directions": "That barrier is for travel within the (0 0 1) plane or any equivalent. A vacancy that goes further than 5.5 Å from the guest wasn't tried, and might open more directions at that barrier.", "migration barrier in all three dimensions (an upper bound), eV": {"r²SCAN": 8.94, "PBEsol": 9.03, "RPBE": 8.5, "optB86b-vdW": 8.82}, "agreement": "r²SCAN, PBEsol, RPBE and optB86b-vdW put the migration barrier from 5.06 to 5.47 eV, a spread of 8% of r²SCAN's value."}, "rates": {"about": "Each is log₁₀ of a rate in s⁻¹, as ν exp(−E/kT) with that functional's energy. ν is 7.6 THz, the frequency in a sine-shaped well of the limiting hop's r²SCAN height, length and mass. That leaves out the entropy and the number of equivalent hops, which can add two or more decades, and an error of 0.1 eV is 0.75 decades at 400 °C.", "one pair's passages over the highest saddle": {"100 °C": {"r²SCAN": -58.1, "PBEsol": -61.0, "RPBE": -55.4, "optB86b-vdW": -58.2}, "400 °C": {"r²SCAN": -26.5, "PBEsol": -28.1, "RPBE": -25.0, "optB86b-vdW": -26.5}, "800 °C": {"r²SCAN": -11.8, "PBEsol": -12.8, "RPBE": -10.9, "optB86b-vdW": -11.8}}}, "the lowest form, in r²SCAN": {"form": "The guest is on a site of Ti, 0.21 Å from its centre. Empty site: Ti (2.8 Å from the guest).", "guest's nearest atoms' distances, Å": {"B": [2.3, 2.3, 2.3, 2.3, 2.43, 2.43, 2.43, 2.43, 2.55, 2.55, 2.56, 2.56], "Ti": [2.93, 2.94]}, "guest's Bader charge, e": -0.16, "guest's Bader volume, Å³": 15.8, "guest's moment, μB": 0.0, "relaxation volume, Å³": 0.9, "atoms around the guest (x y z from it, Å)": "B 1.32 -0.88 -1.66; B 1.32 -0.88 1.66; B 1.32 0.88 -1.66; B 1.32 0.88 1.66; B -0.21 -1.75 -1.67; B -0.21 -1.75 1.67; B -0.21 1.76 -1.67; B -0.21 1.76 1.67; B -1.73 -0.87 1.66; B -1.73 -0.87 -1.66; B -1.73 0.88 1.66; B -1.73 0.88 -1.66; Ti 1.31 -2.62 0.00; Ti 1.31 2.63 0.00; Ti -1.72 2.61 0.00; Ti -1.72 -2.61 0.00; Ti -3.23 0.00 0.00; Ti -0.21 0.00 3.26; Ti -0.21 0.00 -3.26"}, "the highest saddle, in r²SCAN": {"on a hop in which": "an atom of Ti moves 3.02 Å", "that atom's nearest atoms' distances, Å": {"B": [2.05, 2.05, 2.18, 2.18, 2.6, 2.6, 2.6, 2.6], "Pt": [2.64]}, "guest's nearest atoms' distances, Å": {"B": [2.23, 2.23, 2.31, 2.32, 2.32, 2.32, 2.55, 2.55, 2.56, 2.56], "Ti": [2.64, 2.76, 2.76]}, "guest's Bader charge, e": -0.46, "guest's Bader volume, Å³": 15.6, "guest's moment, μB": 0.0, "relaxation volume, Å³": 7.8, "atoms around the guest (x y z from it, Å)": "B -1.24 -0.72 -1.71; B -1.24 -0.72 1.71; B -1.20 1.05 -1.68; B -1.20 1.05 1.68; B 0.32 -1.57 -1.68; B 0.32 -1.57 1.68; B 0.37 1.90 -1.66; B 0.37 1.90 1.66; B 1.84 -0.64 -1.66; B 1.84 -0.64 1.66; Ti 2.29 1.32 0.00; Ti -2.75 0.17 0.00; Ti -1.23 -2.48 0.00; B 1.85 1.06 1.98; B 1.85 1.06 -1.98; Ti -1.16 2.79 0.00; Ti 1.84 -2.41 0.00; Ti 0.30 0.16 -3.30; Ti 0.30 0.16 3.30"}, "path": {"about": "Energies here are r²SCAN's with the quicker settings, over form A, which is the lowest with the final ones. These hops can be repeated without end, and each round advances the guest by 1.51 Å along [0 1 0] on average.", "forms": {"A": {"energy, eV": 0.0, "form": "The guest is on a site of Ti, 0.21 Å from its centre. Empty site: Ti (2.8 Å from the guest)."}}, "hops": [{"from": "A", "to": "A", "in which": "an atom of Ti moves 3.02 Å", "top, eV": 5.24}, {"from": "A", "to": "A", "in which": "the guest moves 2.6 Å", "top, eV": 2.1}]}, "run_times": ["r²SCAN relaxation of the perfect supercell, in our DFT code (192 atoms): 76 s on 16 vCPUs (AMD EPYC).", "r²SCAN single points at the full cutoff, on the fine mesh with a search for lower electronic states, and on the coarse mesh, in our DFT code, 7 runs (191 to 192 atoms): 41 to 49 s each on one H100.", "single points in PBEsol, RPBE, optB86b-vdW, in our DFT code, 4 runs (191 to 192 atoms): 11 to 29 s each on one H100.", "relaxations of a reference crystal or molecule in each functional, in our DFT code, 8 runs (1 to 36 atoms): 13 to 83 s each on 8 vCPUs (AMD EPYC).", "a search for forms and paths with the learned potential PET-OMat-S 1.0, which only proposes structures (191 atoms): 2,261 s on 8 vCPUs (AMD EPYC).", "a stretch of the search for the lowest path, which is many r²SCAN relaxations and elastic bands, in our DFT code (191 atoms): 630 s on one H100.", "a search for single sites' forms with the learned potential PET-OMat-S 1.0, which only proposes structures, 2 runs (191 to 192 atoms): 130 to 612 s each on 4 vCPUs (AMD EPYC).", "r²SCAN relaxations of one site, in our DFT code, 2 runs (191 to 192 atoms): 74 to 113 s each on 8 vCPUs (AMD EPYC)."]}